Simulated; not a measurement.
{"formula": "RbSnH", "space_group": "P2_1/m", "property": "band gap", "method": {"name": "HSE06, without phonons or spin–orbit coupling, but for the values that name the coupling", "program": "dft", "known_error": "In our tests on 150 semiconductors to which it gave 1 to 4 eV, HSE06 missed the measured gap by 0.3 eV on average, and was up to about 1 eV too narrow in ionic ones."}, "notes": ["HSE06's band edges were sought on its k-mesh, at points where the ground state's bands lie at or near their edges, and where its own levels pointed to a narrower gap. So a place that symmetry doesn't fix is usually taken from those bands, and is only rough.", "The change that spin–orbit coupling makes to the gap is from HSE06 made self-consistent with it.", "In our tests on 16 gaps under 4 eV, HSE06 with the coupling was 0.2 eV narrower than measured on average, and it can be 1 eV narrower in an ionic crystal.", "Coordinates of k are in the reciprocal axes of the conventional cell."], "structure": {"cell": {"a": 5.574, "b": 4.652, "c": 7.41, "beta": 111.82}, "sites": [["Rb", "2e", 0.1607, 0.25, 0.29], ["Sn", "2e", 0.4175, 0.25, 0.8652], ["H", "2e", 0.1045, 0.25, 0.8854]], "relaxed_in": "r²SCAN+rVV10", "starting_structure": "a calculated one from the Alexandria database"}, "values": {"band_gap_eV": 1.0, "gap_type": "indirect, but nearly direct", "valence_top_at": "near k = (0.3, 0, 0.3)", "conduction_bottom_at": "near k = (0.17, 0, 0.38)", "least_direct_gap_eV": 1.01, "least_direct_gap_at": "near k = (0.17, 0, 0.38)", "band_gap_with_spin_orbit_eV": 0.95, "least_direct_gap_with_spin_orbit_eV": 0.96}, "ground_state": {"method": "r²SCAN+rVV10", "program": "dft", "energy_above_hull_meV_per_atom": 0, "band_gap_eV": 0.77, "band_gap_with_spin_orbit_eV": 0.73, "magnetic_order": "none"}, "notes_on_the_results": {"notes": ["At their nearest, the two edges' k-points lie 0.15 Å⁻¹ apart."]}, "run_times": {"this_property": ["HSE06 single point with band energies, 2 runs (6 atoms): 11 s (24 k-points, bands at 2 k-points) and 16 s (90 k-points, bands at 7 k-points) on 16 vCPUs (AMD EPYC).", "HSE06+SOC single point with band energies (6 atoms, 24 k-points, bands at 2 k-points): 50 s on 16 vCPUs (Intel Xeon).", "Together these used 21 vCPU-minutes."]}}